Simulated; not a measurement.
{"formula": "ErSeI", "space_group": "Pmmn", "property": "lattice thermal conductivity", "of": {"temperature_K": 600}, "method": {"name": "the phonons' Boltzmann equation with three-phonon, four-phonon and isotope scattering, and wave-like tunnelling between branches, on forces from r²SCAN+rVV10", "program": "Our DFT code, phono3py 4.13 and FourPhonon 1.3, with our own scripts for the force constants", "known_error": "In our test of r²SCAN+rVV10 near 300 K on 14 crystals of layers or chains, and none of molecules, it was typically a factor of 1.4 from the measured value, and mostly too high."}, "notes": ["The crystal is taken as perfectly ordered, and any mixing of its elements on one kind of site, as in a solid solution, would usually lower the conductivity, and greatly if their masses differ widely.", "The conductivity is a mean over directions, for the perfect lattice as it is at 0 K, whether or not that survives to this temperature.", "The force constants were fitted to the forces in 156 randomly displaced supercells, with Born charges found by perturbation theory in our DFT code with r²SCAN.", "Across weak bonds the value is the least sure: in three layered crystals, other random supercells moved it by 11 to 24%, and the ratio of the best direction to the worst by up to 37%.", "The strongest bonds set the cubic forces' share, which says little of a loosely held atom.", "The carriers' medians are weighted by the heat that each mode carries, and that of the free path needn't be the product of the other two. These medians follow whichever modes still carry the heat, so more scattering can raise them.", "The carriers' speed along a direction is only its part that way, and the figures that name no direction are of the mean.", "Branches are counted from the lowest at each wavevector.", "The phonons' mesh has 1,989 wavevectors, and a listed mode's share of the heat is that of all its equivalent wavevectors together. The modes nearest Γ also stand for the longer waves that the mesh misses, so their shares, and those of the lowest frequencies, depend on the mesh. The four-phonon rates are sampled at random, so the lifetime and share of a mode that is scattered mostly that way can be far off.", "Tunnelling between branches is in the conductivity, and is left out of the shares of the heat and of the medians.", "The 4f levels of Er, which scatter phonons and hold heat in a real crystal, are left out.", "Wavevectors q are in the reciprocal axes of the conventional cell.", "Our tests of these vibrations against measurement had no crystal with a partly filled 4f shell in the core.", "The values leave out spin–orbit coupling.", "The remaining notes are on the crystal's structure and ground state.", "Er is calculated as trivalent, with its 4f electrons held in the core, so their moment and levels are left out. Its PAW file is pslibrary's, regenerated with an added f projector that was set by agreement with VASP.", "The gap in r²SCAN+rVV10 is usually too narrow, but the 4f levels that are left out, above all Pr's and Tb's, can really lie inside a wide gap, and make the real one narrower still.", "With spin–orbit coupling a gap in r²SCAN+rVV10 is usually too narrow, so it needn't be nearer the real one than the gap without.", "The ground state's values with spin–orbit coupling are our DFT code's without it, plus the changes that VASP finds in r²SCAN, since our DFT code can't add it with our PAW files that hold 4f electrons in the core."], "caution": "The crystal's structure or ground state is in some doubt; see the notes after the results.", "values": {"conductivity_W_per_m_K": 1.2, "conductivity_by_axis_W_per_m_K": {"a": 1.8, "b": 1.5, "c": 0.28}, "isotopically_pure_conductivity_W_per_m_K": 1.2, "conductivity_in_100_nm_grains_W_per_m_K": 1.0, "conductivity_by_axis_within_one_100_nm_grain_W_per_m_K": {"a": 1.5, "b": 1.4, "c": 0.24}, "frequency_below_which_heat_is_carried_in_100_nm_grains_cm-1": {"50%": 51, "90%": 141}, "percent_of_heat_by_the_lowest_three_branches_in_100_nm_grains": 45, "lattice_thermal_diffusivity_mm2_per_s": 1.0, "isochoric_heat_capacity_MJ_per_m3_K": 1.21, "heat_carriers": {"median_free_path_nm": 6.6, "median_speed_km_per_s": 1.5, "median_lifetime_ps": 4.5, "percent_of_heat_capacity_that_carries_half_the_heat": 5.2}, "heat_carriers_along_the_best_direction": {"median_speed_km_per_s": 1.3, "median_lifetime_ps": 5.3, "percent_of_heat_capacity_that_carries_half_the_heat": 2.8}, "heat_carriers_along_the_worst_direction": {"median_speed_km_per_s": 0.8, "median_lifetime_ps": 8.5, "percent_of_heat_capacity_that_carries_half_the_heat": 0.62}, "frequency_below_which_heat_is_carried_cm-1": {"50%": 43, "90%": 122}, "percent_of_heat_by_frequency_cm-1": {"0 to 20": 20, "20 to 40": 28, "40 to 60": 15, "60 to 80": 14, "80 to 100": 8, "100 to 120": 5, "120 to 140": 2, "140 to 160": 4, "over 160": 5}, "percent_of_heat_by_branch": {"1": 14, "2": 20, "3": 19, "4": 5, "5": 7, "6": 7, "7 to 18": 28}, "modes_that_carry_the_most_heat": [{"branch": 3, "at": "q = (1/17, 0, 0)", "equivalent_wavevectors": 2, "frequency_cm-1": 15, "speed_km_per_s": 3.2, "lifetime_ps": 75, "percent_of_heat": 2.8}, {"branch": 2, "at": "q = (1/17, 0, 0)", "equivalent_wavevectors": 2, "frequency_cm-1": 9, "speed_km_per_s": 1.9, "lifetime_ps": 140, "percent_of_heat": 1.7}, {"branch": 3, "at": "q = (1/17, 1/13, 0)", "equivalent_wavevectors": 4, "frequency_cm-1": 22, "speed_km_per_s": 3.1, "lifetime_ps": 24, "percent_of_heat": 1.4}, {"branch": 2, "at": "q = (0, 1/13, 0)", "equivalent_wavevectors": 2, "frequency_cm-1": 9, "speed_km_per_s": 1.8, "lifetime_ps": 110, "percent_of_heat": 1.3}, {"branch": 3, "at": "q = (1/17, 1/13, 1/9)", "equivalent_wavevectors": 8, "frequency_cm-1": 23, "speed_km_per_s": 3.0, "lifetime_ps": 14, "percent_of_heat": 1.2}, {"branch": 3, "at": "q = (1/17, 0, 1/9)", "equivalent_wavevectors": 4, "frequency_cm-1": 17, "speed_km_per_s": 3.0, "lifetime_ps": 20, "percent_of_heat": 1.0}, {"branch": 2, "at": "q = (1/17, 1/13, 1/9)", "equivalent_wavevectors": 8, "frequency_cm-1": 16, "speed_km_per_s": 2.1, "lifetime_ps": 22, "percent_of_heat": 1.0}, {"branch": 3, "at": "q = (0, 1/13, 1/9)", "equivalent_wavevectors": 4, "frequency_cm-1": 20, "speed_km_per_s": 3.4, "lifetime_ps": 15, "percent_of_heat": 0.9}], "heat_capacity_weighted_anharmonic_linewidth_percent_of_frequency": 3.5, "that_linewidth_without_four_phonon_scattering_percent": 2.2, "cubic_forces_at_classical_thermal_displacements_percent_of_harmonic": 27, "four_phonon_percent_of_heat_carrying_phonons_scattering": 26, "tunnelling_percent_of_conductivity": 6}, "structure": {"origin_choice": 2, "cell": {"a": 4.162, "b": 5.569, "c": 8.831}, "sites": [["Er", "2a", 0.25, 0.25, 0.1246], ["Se", "2b", 0.25, 0.75, 0.0919], ["I", "2b", 0.25, 0.75, 0.6314]], "relaxed_in": "r²SCAN+rVV10", "starting_structure": "a calculated one from the Materials Project"}, "ground_state": {"method": "r²SCAN+rVV10", "program": "our DFT code", "energy_above_hull_meV_per_atom": 0, "magnetic_order_without_4f_moments": "none"}, "notes_on_the_results": {"notes": ["The conductivity would be 46% higher without four-phonon scattering, and 1% lower in the relaxation-time approximation.", "Our own correction for the longest sound waves, which phono3py's mesh samples poorly, gives 6% of the conductivity.", "The grains' walls are taken to scatter every phonon. The conductivity in grains includes 0.08 W/(m K) of tunnelling, which was calculated again with the walls' scattering added to the modes' widths. The values by axis within one grain include tunnelling.", "Tunnelling isn't calculated again for the mean values without four-phonon scattering and with one isotope of each element, but is held at 0.08 W/(m K).", "By the fitted force constants, the lowest optical mode at Γ is 41 cm⁻¹, moving the atoms mostly along b, with 66% of its kinetic energy on I and 27% on Er; and the lowest mode of the waves that double the cell, at q = (0, 0, 1/2), is 20 cm⁻¹, moving the atoms mostly along a, with 49% of its kinetic energy on Er, 29% on I and 23% on Se. Under 40 cm⁻¹ the fit can be off by tens of cm⁻¹, and can hide a weak instability. A mode can be low because its atoms are heavy, so these shares needn't show which atom is held most loosely.", "A separate calculation of its harmonic spectrum, by frozen waves, found no imaginary mode at its own wavevectors.", "The remaining notes are on the crystal's structure and ground state.", "The ground state's band edges weren't searched for again with spin–orbit coupling, so its gap with that may be too wide."]}, "run_times": {"this_property": ["Drawing of randomly displaced supercells: 1 s on 4 vCPUs (AMD EPYC).", "Our DFT code, r²SCAN+rVV10 single point, 124 runs: from 13 s (18 atoms, 6 k-points) to 47 s (24 atoms, 2×2×2 k-mesh) on 4 vCPUs (AMD EPYC), summing to 48 min.", "Our DFT code, r²SCAN+rVV10 single point, 36 runs (30 atoms): from 8 s (6 k-points) to 18 s (2×2×2 k-mesh) on 16 vCPUs (AMD EPYC), summing to 7.7 min.", "Our DFT code, r²SCAN DFPT permittivity and Born charges with their ground state (6 atoms, 105 k-points, 192-point k-mesh for the field's response in a reduced basis, 720-point k-mesh for the sum of the electric susceptibility): 85 s on 16 vCPUs (AMD EPYC).", "phono3py and FourPhonon, phonon Boltzmann transport with three-phonon scattering and randomly sampled four-phonon processes, after a fit of force constants to given forces (6 atoms, 1,989 three-phonon q-points): 4.2 min on 16 vCPUs (AMD EPYC).", "Together these used 6.7 vCPU-hours."]}}